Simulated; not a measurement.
{"material": "Sn(100) on HfO₂(210) (polar orthorhombic hafnia structure)", "family": "metal films on oxides and halides", "design": {"metal": "Sn(100)", "substrate": "o-HfO2(210)"}, "interface": "Sn(100) on HfO₂(210) (polar orthorhombic hafnia structure)", "metal_structure": "β-tin", "model": "A clean film on a clean face, at 0 K. It is strained to a common cell with at least six of its atoms to a layer, and never to a smaller one or a multiple of that, even where the two lattices match, so it usually meets the face at many different sites. The work of adhesion is the work to part them, or twice the metal's surface energy if that is less. The contact angle follows from it by the Young–Dupré equation.", "method": "r²SCAN+rVV10 with PAW at 450 eV, in the DFT code. The learned potential PET-MAD searched for the face's reconstruction and the film's placing, and DFT relaxed the lowest that it found, with the ceramic's lower half held and the film's outer layers rigid. There is no dipole correction. Each material's crystal and surface energy, and an insulator's band edges, were calculated once beforehand, and aren't among this design's timed runs.", "check_against_measurements": {"summary": "The work of adhesion was compared with published wetting, mostly read at second hand (Harding 1970, Ogino 1973, Li 1992, Gladkikh 2015, and others). Nearly all is of liquid drops, whose works were divided by 0.78, the median ratio of the liquids' measured tensions to the calculated surface energies. On 46 pairs, changes were 0.73 J/m² off, against 0.84 for predicting none, but changes of substrate alone were no better than predicting none, and Fe, Co and Ni on silica came out about 1 J/m² too low. So the least change is supported only for a change of metal. A single contact angle, fitted to all pairs, does better, at 0.60. Pairs that reacted in the laboratory were left out, though some are allowed here, such as Ti on MgO. The angle was not scored, and the height and the barrier are unchecked. Three pairs that were found later, on Y₂O₃ and BaTiO₃, were missed by 0.4 to 0.6 J/m², and leave those figures nearly as they are. Only 16 of the listed crystals were compared, so the rest are unchecked, as are films of Sb, Bi and compounds.", "properties": {"work of adhesion": {"bar": "missed, with an error in a change of 0.73 J/m² where at most 0.45 was allowed, and 73% of signs right where 80% were needed", "least_change_taken_as_resolved": "0.8 J/m²"}}, "failed": {"a work of adhesion's change between two substrates": "an error in a change of 0.68 J/m², against a bar of 0.45 and 0.60 for predicting no change"}}, "work_of_adhesion_J_per_m2": 0.75, "work_to_part_J_per_m2": 0.75, "work_to_part_before_sides_relax_J_per_m2": 1.03, "work_to_part_by_PET_MAD_J_per_m2": 0.52, "given_back_as_sides_relax_J_per_m2": {"film": 0.08, "ceramic": 0.2}, "contact_angle_degrees": 75, "metal_surface_energy_J_per_m2": 0.59, "ceramic_surface_energy_mean_of_both_faces_J_per_m2": 1.91, "first_layer_above_highest_ceramic_atom_angstrom": 2.2, "first_layer_to_nearest_ceramic_atom": {"Sn–O": {"least_angstrom": 2.21, "mean_angstrom": 3.02, "film_atoms": 12, "film_atoms_near_the_least": 4, "near_means_within_angstrom": 0.35}, "Sn–Hf": {"least_angstrom": 3.07, "mean_angstrom": 3.48, "film_atoms": 12, "film_atoms_near_the_least": 4, "near_means_within_angstrom": 0.35}}, "in_the_top_angstrom_of_a_cell_of_the_bare_face": "4 O and 2 Hf", "area_angstrom2": 114.2, "film_principal_strains": [0.066, -0.0356], "angle_as_laid_between_film_shortest_in_plane_bond_and_face_shortest_repeat_degrees": 73.4, "k_mesh": [3, 2, 1], "electron_barrier_with_HSE06_edges_eV": 2.45, "ceramic_HSE06_gap_on_its_mesh_eV": 6.14, "barrier_range_over_the_middle_atoms_eV": 0.86, "barrier_definition": "The bulk's HSE06 conduction edge, lined up on the electrostatic potential at the slab's middle atoms, less the slab's r²SCAN+rVV10 Fermi level. The range is the span of those atoms' line-ups. That span is between single sites of a thin, relaxed slab, and isn't the mean's error. In 173 test designs the innermost atoms alone moved the mean by at most about 0.25 eV.", "bulk_HSE06_and_r2SCAN_edges_seconds_on_16_CPUs": 103, "crystals": ["HfO₂ is indexed in Pca21, with a = 5.230 Å, b = 5.018 Å, c = 5.045 Å, as DFT relaxed it. It started from the Materials Project's entry mp-685097, which PET-MAD relaxed first."], "structure_relaxed_by_PET_MAD": {"cell_angstrom": [[0.0, 10.09, 0.0], [-11.317, 0.0, 0.0], [0.0, 0.0, 30.966]], "elements": ["O", "O", "Hf", "Hf", "Hf", "Hf", "O", "O", "O", "O", "O", "O", "O", "O", "O", "O", "O", "O", "Hf", "Hf", "Hf", "Hf", "O", "O", "O", "O", "Hf", "Hf", "Hf", "Hf", "O", "O", "O", "O", "O", "O", "O", "O", "O", "O", "O", "O", "Hf", "Hf", "Hf", "Hf", "O", "O", "O", "O", "Hf", "Hf", "Hf", "Hf", "O", "O", "O", "O", "O", "O", "O", "O", "O", "O", "O", "O", "Hf", "Hf", "Hf", "Hf", "O", "O", "O", "O", "Hf", "Hf", "Hf", "Hf", "O", "O", "O", "O", "O", "O", "O", "O", "O", "O", "O", "O", "Hf", "Hf", "Hf", "Hf", "O", "O", "Sn", "Sn", "Sn", "Sn", "Sn", "Sn", "Sn", "Sn", "Sn", "Sn", "Sn", "Sn", "Sn", "Sn", "Sn", "Sn", "Sn", "Sn", "Sn", "Sn", "Sn", "Sn", "Sn", "Sn", "Sn", "Sn", "Sn", "Sn", "Sn", "Sn", "Sn", "Sn", "Sn", "Sn", "Sn", "Sn", "Sn", "Sn", "Sn", "Sn", "Sn", "Sn", "Sn", "Sn", "Sn", "Sn", "Sn", "Sn"], "positions_angstrom": [[-1.118, 0.884, 5.508], [-1.118, 5.929, 5.508], [-11.105, 2.067, 6.302], [-11.105, 7.112, 6.302], [-5.376, 0.134, 6.146], [-5.376, 5.179, 6.146], [-6.917, 1.157, 5.5], [-6.917, 6.202, 5.5], [-3.79, 1.349, 6.277], [-3.79, 6.394, 6.277], [-3.675, 3.916, 6.505], [-3.675, 8.96, 6.505], [-9.489, 0.938, 6.467], [-9.489, 5.983, 6.467], [-9.478, 3.449, 6.583], [-9.478, 8.494, 6.583], [-6.132, 3.438, 6.861], [-6.132, 8.482, 6.861], [-7.842, 2.287, 6.874], [-7.842, 7.332, 6.874], [-2.191, 0.112, 7.008], [-2.191, 5.156, 7.008], [-0.951, 3.43, 7.223], [-0.951, 8.475, 7.223], [-5.636, 0.897, 7.959], [-5.636, 5.942, 7.959], [-4.301, 2.605, 7.928], [-4.301, 7.65, 7.928], [-9.731, 9.933, 8.193], [-9.731, 4.888, 8.193], [-0.27, 0.979, 8.012], [-0.27, 6.024, 8.012], [-8.145, 1.214, 8.583], [-8.145, 6.259, 8.583], [-8.065, 3.75, 8.79], [-8.065, 8.795, 8.79], [-2.804, 1.268, 8.686], [-2.804, 6.312, 8.686], [-2.764, 3.77, 8.994], [-2.764, 8.815, 8.994], [-10.512, 3.242, 9.258], [-10.512, 8.287, 9.258], [-1.077, 2.526, 9.221], [-1.077, 7.571, 9.221], [-6.578, 0.004, 9.523], [-6.578, 5.049, 9.523], [-5.469, 3.215, 9.529], [-5.469, 8.26, 9.529], [-9.986, 0.734, 10.27], [-9.989, 5.771, 10.245], [-8.827, 2.471, 10.276], [-8.84, 7.521, 10.283], [-2.962, 0.051, 10.558], [-2.971, 5.088, 10.55], [-4.851, 0.747, 10.557], [-4.858, 5.79, 10.541], [-1.328, 1.295, 10.869], [-1.328, 6.331, 10.85], [-1.24, 3.814, 11.094], [-1.225, 8.869, 11.078], [-7.322, 1.205, 11.061], [-7.324, 6.261, 11.032], [-7.219, 3.721, 11.206], [-7.222, 8.77, 11.232], [-3.759, 3.515, 11.837], [-3.74, 8.577, 11.829], [-5.601, 2.412, 11.596], [-5.588, 7.471, 11.574], [-11.05, 0.051, 11.894], [-11.044, 5.079, 11.876], [-9.679, 3.397, 11.919], [-9.713, 8.466, 11.902], [-3.097, 0.912, 12.67], [-3.148, 5.976, 12.594], [-1.864, 2.633, 12.732], [-1.874, 7.658, 12.68], [-7.488, 9.875, 12.905], [-7.531, 4.872, 12.827], [-9.227, 0.868, 13.055], [-9.271, 5.956, 12.934], [-5.877, 0.973, 13.21], [-5.928, 6.044, 13.16], [-5.894, 3.537, 13.335], [-5.843, 8.562, 13.328], [-0.372, 1.381, 13.29], [-0.41, 6.405, 13.252], [-0.282, 3.838, 13.506], [-0.324, 8.88, 13.513], [-8.429, 3.776, 14.349], [-8.356, 8.574, 14.34], [-10.032, 2.594, 13.781], [-10.084, 7.631, 13.749], [-4.286, 9.729, 13.661], [-4.34, 4.73, 13.604], [-2.881, 3.482, 14.327], [-2.904, 8.336, 14.338], [-7.844, 7.828, 16.341], [-13.837, 7.721, 16.377], [-8.156, 4.321, 16.419], [-13.819, 3.908, 16.417], [-8.214, 11.104, 16.736], [-13.679, 10.916, 16.806], [-10.931, 6.392, 16.531], [-5.144, 6.124, 16.41], [-10.951, 2.951, 16.722], [-5.453, 2.874, 16.756], [-10.946, 9.649, 16.714], [-5.311, 9.836, 16.6], [-10.928, 9.315, 19.626], [-5.286, 9.353, 19.5], [-10.926, 6.058, 19.449], [-5.248, 5.952, 19.364], [-10.95, 2.623, 19.581], [-5.299, 2.616, 19.657], [-8.098, 8.178, 19.635], [-13.784, 8.188, 19.651], [-8.121, 4.854, 19.671], [-13.736, 4.834, 19.653], [-8.12, 11.588, 19.616], [-13.797, 11.613, 19.643], [-8.113, 7.506, 22.532], [-13.772, 7.506, 22.532], [-8.113, 4.143, 22.532], [-13.772, 4.143, 22.532], [-8.113, 10.87, 22.532], [-13.772, 10.87, 22.532], [-10.942, 6.666, 22.532], [-5.284, 6.666, 22.532], [-10.942, 3.302, 22.532], [-5.284, 3.302, 22.532], [-10.942, 10.029, 22.532], [-5.284, 10.029, 22.532], [-10.942, 9.188, 25.466], [-5.284, 9.188, 25.466], [-10.942, 5.825, 25.466], [-5.284, 5.825, 25.466], [-10.942, 2.462, 25.466], [-5.284, 2.462, 25.466], [-8.113, 8.347, 25.466], [-13.772, 8.347, 25.466], [-8.113, 4.984, 25.466], [-13.772, 4.984, 25.466], [-8.113, 11.71, 25.466], [-13.772, 11.71, 25.466]]}, "structure_relaxed_by_DFT": {"cell_angstrom": [[0.0, 10.09, 0.0], [-11.317, 0.0, 0.0], [0.0, 0.0, 30.966]], "elements": ["O", "O", "Hf", "Hf", "Hf", "Hf", "O", "O", "O", "O", "O", "O", "O", "O", "O", "O", "O", "O", "Hf", "Hf", "Hf", "Hf", "O", "O", "O", "O", "Hf", "Hf", "Hf", "Hf", "O", "O", "O", "O", "O", "O", "O", "O", "O", "O", "O", "O", "Hf", "Hf", "Hf", "Hf", "O", "O", "O", "O", "Hf", "Hf", "Hf", "Hf", "O", "O", "O", "O", "O", "O", "O", "O", "O", "O", "O", "O", "Hf", "Hf", "Hf", "Hf", "O", "O", "O", "O", "Hf", "Hf", "Hf", "Hf", "O", "O", "O", "O", "O", "O", "O", "O", "O", "O", "O", "O", "Hf", "Hf", "Hf", "Hf", "O", "O", "Sn", "Sn", "Sn", "Sn", "Sn", "Sn", "Sn", "Sn", "Sn", "Sn", "Sn", "Sn", "Sn", "Sn", "Sn", "Sn", "Sn", "Sn", "Sn", "Sn", "Sn", "Sn", "Sn", "Sn", "Sn", "Sn", "Sn", "Sn", "Sn", "Sn", "Sn", "Sn", "Sn", "Sn", "Sn", "Sn", "Sn", "Sn", "Sn", "Sn", "Sn", "Sn", "Sn", "Sn", "Sn", "Sn", "Sn", "Sn"], "positions_angstrom": [[-1.118, 0.884, 5.508], [-1.118, 5.929, 5.508], [-11.105, 2.067, 6.302], [-11.105, 7.112, 6.302], [-5.376, 0.134, 6.146], [-5.376, 5.179, 6.146], [-6.917, 1.157, 5.5], [-6.917, 6.202, 5.5], [-3.79, 1.349, 6.277], [-3.79, 6.394, 6.277], [-3.675, 3.916, 6.505], [-3.675, 8.96, 6.505], [-9.489, 0.938, 6.467], [-9.489, 5.983, 6.467], [-9.478, 3.449, 6.583], [-9.478, 8.494, 6.583], [-6.132, 3.438, 6.861], [-6.132, 8.482, 6.861], [-7.842, 2.287, 6.874], [-7.842, 7.332, 6.874], [-2.191, 0.112, 7.008], [-2.191, 5.156, 7.008], [-0.951, 3.43, 7.223], [-0.951, 8.475, 7.223], [-5.636, 0.897, 7.959], [-5.636, 5.942, 7.959], [-4.301, 2.605, 7.928], [-4.301, 7.65, 7.928], [-9.731, 9.933, 8.193], [-9.731, 4.888, 8.193], [-0.27, 0.979, 8.012], [-0.27, 6.024, 8.012], [-8.145, 1.214, 8.583], [-8.145, 6.259, 8.583], [-8.065, 3.75, 8.79], [-8.065, 8.795, 8.79], [-2.804, 1.268, 8.686], [-2.804, 6.312, 8.686], [-2.764, 3.77, 8.994], [-2.764, 8.815, 8.994], [-10.512, 3.242, 9.258], [-10.512, 8.287, 9.258], [-1.077, 2.526, 9.221], [-1.077, 7.571, 9.221], [-6.578, 0.004, 9.523], [-6.578, 5.049, 9.523], [-5.469, 3.215, 9.529], [-5.469, 8.26, 9.529], [-9.972, 0.722, 10.245], [-9.979, 5.761, 10.224], [-8.82, 2.471, 10.28], [-8.838, 7.521, 10.293], [-2.949, 0.058, 10.569], [-2.964, 5.091, 10.562], [-4.847, 0.738, 10.54], [-4.857, 5.781, 10.522], [-1.304, 1.292, 10.845], [-1.314, 6.327, 10.832], [-1.235, 3.816, 11.09], [-1.216, 8.869, 11.064], [-7.316, 1.213, 11.04], [-7.321, 6.267, 11.016], [-7.21, 3.729, 11.198], [-7.217, 8.776, 11.227], [-3.754, 3.508, 11.818], [-3.73, 8.572, 11.802], [-5.596, 2.407, 11.598], [-5.58, 7.469, 11.574], [-11.037, 0.053, 11.89], [-11.031, 5.083, 11.879], [-9.662, 3.399, 11.901], [-9.714, 8.459, 11.891], [-3.085, 0.916, 12.635], [-3.152, 5.978, 12.566], [-1.855, 2.649, 12.743], [-1.874, 7.667, 12.682], [-7.484, 9.856, 12.913], [-7.531, 4.867, 12.826], [-9.226, 0.863, 13.001], [-9.271, 5.968, 12.894], [-5.863, 0.958, 13.175], [-5.914, 6.03, 13.123], [-5.892, 3.527, 13.324], [-5.827, 8.551, 13.316], [-0.364, 1.392, 13.27], [-0.409, 6.412, 13.235], [-0.252, 3.845, 13.493], [-0.312, 8.888, 13.491], [-8.442, 3.796, 14.322], [-8.343, 8.558, 14.296], [-10.016, 2.584, 13.775], [-10.083, 7.628, 13.759], [-4.27, 9.721, 13.65], [-4.334, 4.72, 13.6], [-2.839, 3.525, 14.307], [-2.892, 8.342, 14.316], [-7.776, 7.845, 16.363], [-13.822, 7.745, 16.44], [-8.165, 4.342, 16.45], [-13.773, 4.028, 16.471], [-8.183, 11.155, 16.656], [-13.626, 10.963, 16.645], [-11.07, 6.23, 16.46], [-5.117, 6.154, 16.344], [-10.972, 2.866, 16.68], [-5.417, 2.88, 16.621], [-10.884, 9.563, 16.584], [-5.348, 9.838, 16.539], [-10.924, 9.396, 19.471], [-5.321, 9.41, 19.393], [-10.954, 6.106, 19.365], [-5.281, 6.023, 19.267], [-10.987, 2.575, 19.502], [-5.253, 2.762, 19.502], [-8.13, 8.102, 19.518], [-13.779, 8.158, 19.559], [-8.158, 4.826, 19.58], [-13.738, 4.78, 19.546], [-8.067, 11.59, 19.513], [-13.827, 11.494, 19.504], [-8.118, 7.479, 22.432], [-13.777, 7.479, 22.432], [-8.118, 4.116, 22.432], [-13.777, 4.116, 22.432], [-8.118, 10.842, 22.432], [-13.777, 10.842, 22.432], [-10.948, 6.638, 22.432], [-5.289, 6.638, 22.432], [-10.948, 3.275, 22.432], [-5.289, 3.275, 22.432], [-10.948, 10.002, 22.432], [-5.289, 10.002, 22.432], [-10.948, 9.161, 25.366], [-5.289, 9.161, 25.366], [-10.948, 5.798, 25.366], [-5.289, 5.798, 25.366], [-10.948, 2.434, 25.366], [-5.289, 2.434, 25.366], [-8.118, 8.32, 25.366], [-13.777, 8.32, 25.366], [-8.118, 4.957, 25.366], [-13.777, 4.957, 25.366], [-8.118, 11.683, 25.366], [-13.777, 11.683, 25.366]]}, "run_times": ["search of a film's placings with PET-MAD (144 atoms): 123 s on 16 vCPUs (AMD EPYC).", "r²SCAN+rVV10 relaxation of a slab, 5 runs (48 to 144 atoms): 80 to 517 s each on 16 vCPUs (AMD EPYC, Intel Xeon).", "r²SCAN+rVV10 levels of a slab (144 atoms): 155 s on 16 vCPUs (AMD EPYC)."]}